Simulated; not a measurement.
{"material": "amorphous SiO₂/largely crystalline HfO₂ with an oxide layer of 50% Ca and 50% Sc", "family": "dipole layers between amorphous silica and largely crystalline hafnia", "design": {"dopant": "Sc", "codopant": "Ca", "share": 50}, "added_cations_1e14_per_cm2": {"Ca": 3.63, "Sc": 3.63}, "method": "Learned potentials made this structure. NEP89 quenched the two films, and PET-MAD relaxed them, and then, with every mass set to 25 u, melted the middle of the stack at 5000 K, held it at 3200 K for 4.5 ps, cooled it to 1400 K in 9 ps and then to 100 K, and relaxed it. r²SCAN at 500 eV (PAW, Γ point, dipole correction) then relaxed it for up to 12 steps, towards 0.12 eV/Å. Atoms tagged 0 stayed where the potentials put them, and those tagged 2 moved as one body. The undoped stacks' and crystalline oxides' values were calculated beforehand in the DFT code, with the same PAW files. A threshold shift is the vacuum step of a blank, which is the same stack with a layer of HfO₂, less this stack's.", "check_against_measurements": "This method missed its check: for six elements, differences between mean shifts were 0.32 V off, where 0.25 was allowed and predicting no change gives 0.44. That supports a large change's direction, and not its size. The other quantities are unchecked. No measured shift was compared for Ca. Measured with Sc alone, in other stacks: −0.05 V for a whole film of its oxide, with fixed charge taken out (Adachi et al., ECS Transactions 11(4), 157, 2007).", "limits": "There is no silicon channel, gate metal or fixed charge, and the layer was put at the interface by hand. The potentials have no explicit long-range electrostatics. PET-MAD's energies favour large dipoles more than r²SCAN's do, so it probably exaggerates differences between layers. The slab's free faces can set its gap. The melt's height is fixed by an assumed volume for each oxide, which the added thickness mostly repeats.", "note": "This is one small glass. Its step scatters from glass to glass by 0.6 to 1.2 V, depending on the layer, so only the mean of many is a prediction. A state's shares are as the DFT code divides it among the atoms, and another division would give other shares.", "zero_of_the_shifts": "The blank only adds HfO₂ to HfO₂, which should shift nothing, yet its vacuum step lies 0.26 ± 0.05 V from that of the stack with no layer, for an unknown cause. So the zero of these shifts is unsure by about that much, and those from the blank were mostly more negative than the measured ones.", "threshold_shift_of_all_cells_V": {"mean": -0.496, "standard_error": 0.076, "cells": 128, "mean_from_the_stack_with_no_layer": -0.231}, "r2SCAN": {"vacuum_step_hafnia_less_silica_eV": 0.237, "slab_gap_eV": 3.225, "highest_filled_state_shares": {"O": 0.92, "Si": 0.0, "Hf": 0.01, "Sc": 0.0, "Ca": 0.06}, "lowest_empty_state_shares": {"O": 0.26, "Si": 0.05, "Hf": 0.0, "Sc": 0.68, "Ca": 0.0}, "threshold_shift_V": -1.513, "largest_force_left_eV_per_angstrom": 0.116, "dopants": {"Ca": {"effective_coordination_number": 5.38, "oxygen_bond_angstrom": 2.359, "share_of_its_oxygens_on_Si": 0.24, "share_of_its_oxygens_on_Hf": 0.71}, "Sc": {"effective_coordination_number": 3.75, "oxygen_bond_angstrom": 2.001, "share_of_its_oxygens_on_Si": 0.5, "share_of_its_oxygens_on_Hf": 0.43}}, "Si_O_Si_bridges": 43, "oxygens_on_one_Si": 10, "O_O_bonds": 0}, "structure_from_the_learned_potentials": {"cell_angstrom": [10.5, 10.5, 29.0], "elements": "O O O O O O Si O Si Si Si O O O O O Si Si Si O O O O O O Si Si Si O O O Si O O O O Si O O O O Si O O O O Si Si O O Si Si O O Si O O O O O Si Si Si Si O O O Si O O O Si O O Hf O O Hf Hf Hf O O O Hf O O O O Hf O O O Hf O O Hf O O O O Hf O Hf O O Hf O O O O O O Hf Hf Hf O Hf Hf O O O Hf Hf O Hf O O O Hf O Hf O O O O O O O O Hf Hf O O Hf Sc O O Sc O Ca O Ca Ca O O O O O Sc O Ca Sc", "tags": "010001100100101110101101100111011110100001101111011100001100000110101010222211121121122122122121222111221222211122111111122211121211212121222211111111111111111111", "positions_angstrom": [[2.609, 7.785, 8.385], [7.458, 4.75, 11.55], [5.663, 5.964, 8.602], [4.306, 8.141, 6.437], [8.296, 1.01, 6.273], [7.352, 5.837, 16.098], [6.663, 3.388, 11.126], [8.242, 5.737, 7.597], [5.286, 4.387, 8.536], [0.845, 2.366, 14.139], [10.488, 8.053, 6.551], [6.395, 3.799, 7.526], [2.996, 5.096, 12.544], [2.153, 3.563, 5.817], [5.56, 3.722, 9.971], [1.392, 9.958, 9.38], [1.446, 4.709, 16.199], [8.825, 5.439, 6.11], [1.282, 8.309, 9.169], [3.838, 4.085, 7.874], [5.077, 0.822, 10.573], [1.146, 3.155, 12.73], [0.274, 1.742, 6.106], [9.534, 4.395, 9.875], [9.146, 8.435, 11.856], [6.728, 1.001, 6.604], [0.624, 3.317, 6.351], [3.443, 1.05, 14.501], [7.926, 6.658, 9.857], [9.75, 0.113, 10.815], [6.477, 1.127, 8.231], [5.939, 0.104, 9.415], [1.758, 0.982, 14.21], [7.207, 9.799, 10.201], [3.308, 2.579, 11.464], [6.797, 8.0, 7.621], [0.449, 3.69, 9.512], [1.538, 8.068, 6.033], [9.853, 0.628, 8.301], [2.889, 5.972, 6.361], [6.051, 10.086, 6.18], [0.008, 7.47, 11.938], [0.453, 2.104, 10.078], [4.785, 4.361, 5.457], [4.204, 0.665, 13.088], [1.647, 4.316, 10.388], [4.584, 1.679, 11.878], [0.23, 0.553, 9.596], [9.567, 6.902, 5.813], [7.849, 2.364, 10.781], [8.388, 9.774, 11.358], [8.666, 5.491, 10.739], [9.976, 4.324, 5.781], [4.895, 9.647, 8.501], [7.15, 6.618, 8.414], [6.222, 2.207, 5.62], [0.998, 7.472, 13.189], [0.95, 7.719, 10.615], [7.487, 4.775, 5.348], [0.604, 3.731, 7.905], [3.409, 4.463, 6.34], [5.507, 8.925, 7.183], [6.265, 3.812, 5.906], [2.35, 3.847, 11.813], [3.607, 10.373, 15.635], [0.049, 7.833, 8.202], [5.778, 2.717, 12.32], [2.859, 7.511, 6.801], [9.758, 2.066, 13.918], [9.984, 9.557, 6.202], [8.095, 0.245, 12.61], [9.77, 0.587, 6.694], [8.779, 3.623, 21.638], [1.786, 8.874, 21.645], [7.029, 10.288, 22.124], [3.529, 1.228, 23.652], [0.986, 3.344, 15.422], [4.99, 8.73, 16.012], [10.467, 0.816, 18.295], [5.281, 2.375, 23.226], [2.692, 5.509, 15.602], [5.061, 9.885, 17.841], [3.534, 8.919, 23.604], [10.427, 6.062, 18.361], [3.537, 2.21, 19.869], [1.782, 6.152, 21.836], [7.032, 6.479, 23.648], [0.15, 4.792, 19.933], [7.031, 5.038, 22.122], [1.782, 3.624, 21.641], [6.985, 2.284, 19.65], [5.284, 3.621, 21.639], [3.53, 10.287, 22.127], [6.959, 4.795, 19.961], [8.781, 8.872, 21.642], [5.288, 3.34, 19.509], [0.032, 6.478, 23.65], [5.279, 0.901, 21.838], [7.031, 1.229, 23.648], [10.436, 7.548, 19.75], [1.772, 3.272, 19.565], [5.003, 7.312, 17.512], [8.78, 2.376, 23.223], [3.532, 3.67, 23.598], [1.796, 1.851, 18.053], [1.783, 7.623, 23.228], [1.781, 0.902, 21.837], [0.03, 1.23, 23.65], [3.533, 6.477, 23.648], [0.102, 10.026, 19.975], [7.258, 2.046, 15.808], [6.91, 7.486, 19.409], [0.031, 10.289, 22.126], [3.531, 5.038, 22.122], [8.72, 3.306, 19.576], [8.726, 4.743, 18.137], [5.286, 8.704, 19.499], [3.508, 0.821, 18.313], [6.912, 8.925, 15.608], [1.739, 7.052, 18.041], [3.47, 4.791, 19.907], [5.282, 7.624, 23.224], [1.781, 2.375, 23.226], [0.03, 8.92, 23.601], [3.507, 6.04, 18.284], [0.045, 5.526, 16.303], [6.962, 9.934, 19.998], [8.781, 0.899, 21.836], [1.723, 8.6, 19.5], [5.279, 8.872, 21.639], [7.008, 5.909, 18.103], [3.587, 7.491, 19.694], [5.282, 6.15, 21.833], [8.86, 9.992, 18.015], [7.028, 8.921, 23.598], [9.021, 2.178, 17.925], [7.031, 3.672, 23.6], [8.809, 7.289, 17.818], [0.028, 3.671, 23.597], [0.031, 5.039, 22.123], [8.782, 7.624, 23.227], [8.782, 6.151, 21.836], [0.04, 2.244, 19.883], [8.68, 8.72, 19.484], [2.701, 6.558, 13.86], [1.874, 4.489, 17.798], [9.918, 8.779, 15.282], [1.04, 9.794, 15.762], [4.983, 2.1, 17.822], [5.493, 3.37, 15.906], [10.483, 0.759, 16.213], [8.441, 0.286, 14.979], [7.016, 0.899, 17.869], [1.716, 9.782, 17.808], [9.741, 6.034, 11.806], [5.254, 4.754, 17.935], [4.03, 7.783, 14.603], [3.773, 2.518, 14.934], [8.448, 7.58, 15.849], [3.477, 10.031, 19.933], [8.934, 3.496, 16.091], [9.255, 1.819, 11.967]]}, "structure_after_r2SCAN": {"cell_angstrom": [10.5, 10.5, 29.0], "elements": "O O O O O O Si O Si Si Si O O O O O Si Si Si O O O O O O Si Si Si O O O Si O O O O Si O O O O Si O O O O Si Si O O Si Si O O Si O O O O O Si Si Si Si O O O Si O O O Si O O Hf O O Hf Hf Hf O O O Hf O O O O Hf O O O Hf O O Hf O O O O Hf O Hf O O Hf O O O O O O Hf Hf Hf O Hf Hf O O O Hf Hf O Hf O O O Hf O Hf O O O O O O O O Hf Hf O O Hf Sc O O Sc O Ca O Ca Ca O O O O O Sc O Ca Sc", "tags": "010001100100101110101101100111011110100001101111011100001100000110101010222211121121122122122121222111221222211122111111122211121211212121222211111111111111111111", "positions_angstrom": [[2.609, 7.785, 8.385], [7.408, 4.664, 11.582], [5.663, 5.964, 8.602], [4.306, 8.141, 6.437], [8.296, 1.01, 6.273], [6.792, 6.111, 15.756], [6.526, 3.356, 11.131], [8.242, 5.737, 7.597], [5.286, 4.387, 8.536], [0.445, 2.639, 13.971], [10.488, 8.053, 6.551], [6.395, 3.799, 7.526], [2.903, 5.203, 12.462], [2.153, 3.563, 5.817], [5.456, 3.76, 9.984], [1.38, 9.948, 9.395], [0.869, 5.071, 15.94], [8.825, 5.439, 6.11], [1.275, 8.3, 9.18], [3.838, 4.085, 7.874], [4.935, 0.879, 10.487], [0.919, 3.375, 12.573], [0.274, 1.742, 6.106], [9.45, 4.307, 9.908], [8.989, 8.418, 11.73], [6.728, 1.001, 6.604], [0.624, 3.317, 6.351], [2.905, 1.154, 14.178], [7.889, 6.597, 9.868], [9.689, 0.114, 10.772], [6.477, 1.127, 8.231], [5.881, 0.142, 9.41], [1.227, 1.161, 13.88], [7.113, 9.819, 10.183], [3.149, 2.698, 11.338], [6.797, 8.0, 7.621], [0.403, 3.693, 9.503], [1.538, 8.068, 6.033], [9.853, 0.628, 8.301], [2.889, 5.972, 6.361], [6.051, 10.086, 6.18], [-0.137, 7.506, 11.889], [0.433, 2.109, 10.058], [4.785, 4.361, 5.457], [3.8, 0.685, 12.87], [1.571, 4.438, 10.293], [4.366, 1.731, 11.767], [0.22, 0.549, 9.606], [9.567, 6.902, 5.813], [7.628, 2.305, 10.657], [8.306, 9.811, 11.315], [8.602, 5.429, 10.768], [9.976, 4.324, 5.781], [4.895, 9.647, 8.501], [7.15, 6.618, 8.414], [6.222, 2.207, 5.62], [0.785, 7.658, 13.171], [0.882, 7.693, 10.603], [7.487, 4.775, 5.348], [0.604, 3.731, 7.905], [3.409, 4.463, 6.34], [5.507, 8.925, 7.183], [6.265, 3.812, 5.906], [2.216, 3.971, 11.744], [2.966, 10.475, 15.297], [0.049, 7.833, 8.202], [5.591, 2.697, 12.289], [2.859, 7.511, 6.801], [9.345, 2.489, 13.673], [9.984, 9.557, 6.202], [8.021, 0.308, 12.529], [9.77, 0.587, 6.694], [8.124, 4.003, 21.293], [1.131, 9.254, 21.3], [6.374, 10.667, 21.779], [2.874, 1.608, 23.307], [0.602, 3.651, 15.207], [4.532, 9.03, 15.73], [9.852, 1.19, 17.938], [4.626, 2.754, 22.881], [2.221, 5.838, 15.497], [4.448, 10.24, 17.512], [2.88, 9.299, 23.258], [9.806, 6.417, 18.044], [2.906, 2.567, 19.562], [1.128, 6.532, 21.491], [6.377, 6.858, 23.303], [-0.511, 5.15, 19.614], [6.376, 5.417, 21.777], [1.127, 4.004, 21.296], [6.356, 2.678, 19.301], [4.629, 4.001, 21.294], [2.876, 10.666, 21.782], [6.304, 5.182, 19.601], [8.126, 9.252, 21.297], [4.644, 3.714, 19.172], [-0.622, 6.858, 23.305], [4.625, 1.28, 21.493], [6.377, 1.609, 23.303], [9.798, 7.904, 19.413], [1.128, 3.618, 19.26], [4.458, 7.634, 17.2], [8.125, 2.755, 22.878], [2.878, 4.049, 23.252], [1.185, 2.224, 17.734], [1.128, 8.003, 22.883], [1.127, 1.281, 21.492], [-0.624, 1.609, 23.305], [2.878, 6.856, 23.303], [-0.551, 10.387, 19.611], [6.648, 2.402, 15.491], [6.302, 7.864, 19.077], [-0.624, 10.668, 21.781], [2.877, 5.417, 21.777], [8.106, 3.672, 19.229], [8.111, 5.118, 17.809], [4.674, 9.068, 19.182], [2.873, 1.18, 18.027], [6.436, 9.242, 15.346], [1.107, 7.429, 17.7], [2.836, 5.156, 19.557], [4.627, 8.004, 22.879], [1.126, 2.754, 22.881], [-0.624, 9.3, 23.256], [2.882, 6.394, 17.938], [-0.54, 5.867, 15.924], [6.335, 10.317, 19.64], [8.126, 1.278, 21.49], [1.097, 8.95, 19.176], [4.625, 9.252, 21.294], [6.372, 6.278, 17.773], [2.968, 7.855, 19.328], [4.627, 6.529, 21.488], [8.239, 10.373, 17.621], [6.374, 9.3, 23.253], [8.428, 2.562, 17.547], [6.376, 4.051, 23.255], [8.186, 7.648, 17.482], [-0.626, 4.051, 23.252], [-0.624, 5.419, 21.778], [8.127, 8.004, 22.882], [8.127, 6.531, 21.491], [-0.601, 2.591, 19.553], [8.058, 9.112, 19.123], [2.496, 6.726, 13.688], [1.16, 4.882, 17.554], [9.412, 9.049, 15.003], [0.538, 10.033, 15.488], [4.334, 2.452, 17.494], [4.85, 3.672, 15.591], [10.014, 1.077, 15.863], [7.97, 0.597, 14.877], [6.381, 1.282, 17.565], [1.136, 10.145, 17.51], [9.668, 6.029, 11.809], [4.619, 5.101, 17.579], [3.811, 7.966, 14.269], [3.246, 2.637, 14.549], [7.932, 7.849, 15.508], [2.844, 10.386, 19.616], [8.241, 3.952, 15.731], [9.116, 1.91, 11.802]]}, "run_times": ["melt and quench of 2 cells with the learned potential PET-MAD, 64 runs (162 atoms): 2,606 to 8,072 s each on 4 vCPUs (AMD EPYC, Intel Xeon).", "r²SCAN relaxation, 128 runs (162 atoms): 84 to 991 s each on 16 vCPUs (AMD EPYC, Intel Xeon).", "HSE06 single point, 4 runs (162 atoms): 425 to 813 s each on 16 vCPUs (AMD EPYC, Intel Xeon)."]}